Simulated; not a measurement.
{"step": "CHCHCHCCH* → CHCHCHC* + CH*", "face": "CoSi₂(111)", "about": "Part of a network of reactions for the thermal atomic layer deposition of CoSi2 on itself. The slab was cut from the crystal at rev-vdW-DF2's lattice (a = 5.349 Å), and is 10.7 Å thick, with its lowest 50% of atoms held and Si outermost. In rev-vdW-DF2 it had the lowest surface energy of 18 endings of 9 low-index faces that aren't polar, each in its smallest cell, at chemical potentials midway between those of the film's equilibria with its two neighbouring solids. In rev-vdW-DF2's tests of this slab with Cl, CO and an adatom, a finer k-mesh than the energies' moved an energy of adsorption by up to 0.02 eV (1.6%), a wider cell (where the site was the same) by 0.01 eV (1.2%), and more held layers by 0.09 eV (7.5%), where the percentages are of those energies' mean size.", "method": "Plane-wave PAW DFT in our DFT code. rev-vdW-DF2 made the structures and vibrations, from starts that learned potentials proposed, and r²SCAN+rVV10, optB88-vdW and RPBE are single points on those structures. optB88-vdW is close kin to rev-vdW-DF2, so their agreement shows little, and RPBE has no dispersion, so it binds large fragments too weakly. A star marks what is adsorbed. Each fragment is alone in its cell on a clean face, where a film that grows is crowded and rough. Energies are electronic, with no zero-point energy unless they say so. The slab is Co36Si72, with its lowest 54 atoms held, in a cell of 1.12 nm² by 27.5 Å, with a dipole correction. Its k-mesh is 2×2 shifted for structures and 3×3 shifted for energies, which are extrapolated from a Gaussian smearing of 0.2 eV. Each energy had a search for lower electronic states. rev-vdW-DF2's also tested for a magnet, and the other methods have spin only where it found one. Wavenumbers are with the slab held still, so by the reduced mass the stretch of a bond to one of its atoms is too low, by up to about half where that atom is much the lighter. Reactants and products are each at their lowest found, and apart, from runs that aren't among those timed here. Atoms count as bonded within 1.22 times the sum of their covalent radii plus 0.1 Å, and hollows of different stacking aren't told apart.", "search": "The learned potential PET-MAD began 18 scans and 40 guesses with the bonds half made, and refined the lowest, which it also tried at 24 other places. Another learned potential climbed from 32 copies of the lowest tops. DFT tried 4 of the lowest paths, and a lower one may exist. Moves between sites and conformers are taken to be faster than the step. One calculator jumped between all these structures, which is the likely cause of any warning on its trajectory's energy.", "known_errors": ["Against 15 barriers of small molecules on Ru, Rh, Ir and NiAl, derived from measurements (three are those of functionals that match molecular beams, one of them RPBE), the mean absolute error was 0.41 eV (46% of the mean size) in rev-vdW-DF2, 0.50 (55%) in r²SCAN+rVV10, 0.35 (39%) in optB88-vdW and 0.16 (18%) in RPBE. On average rev-vdW-DF2 put the 7 from the gas 0.56 eV (77%) too low, the 5 splittings on the surface 0.29 eV (31%) too low and the 3 recombinations 0.28 eV (22%) too high. In rev-vdW-DF2, 29 differences between them of over 0.2 eV (0.87 on average) were 58% off, and 86% had the right sign. So rev-vdW-DF2 missed our pass mark (0.2 eV and 25%, with differences under 50% off and 85% right in sign). RPBE met it. Trends between faces are barely tested. No measured case had a halogen, a precursor or a large ligand, or was on Mo or a silicide.", "A random 162 steps were searched again on PET-MAD alone, about three times as hard and from another seed. In rev-vdW-DF2 its top was over 0.1 eV lower (about 14% of a typical barrier) in 24, and that much higher in 11. Only 10 of the lower ones were converged saddles that lead to the products, and those were at most 0.5 eV lower.", "As a test of the program alone, VASP made r²SCAN+rVV10 single points on the same structures for 1099 steps of smaller fragments without spin. Its barriers differed from our DFT code's by a mean 0.004 eV (0.6% of their mean size), and by at most 0.03."], "outcome": "The top is a saddle that was converged on DFT's forces, with a negative curvature along its mode. DFT relaxations from its two sides gave the structures before and after it. Those could stop at 0.05 eV/Å, so either may be a shelf and no true minimum.", "top_above_the_reactants_eV": {"rev-vdW-DF2": 2.08, "r²SCAN+rVV10": 2.32, "optB88-vdW": 2.03, "RPBE": 2.15, "range": "0.29 eV, 14% of their mean size (0.29 eV without RPBE)"}, "reaction_energy_eV": {"rev-vdW-DF2": 1.52, "r²SCAN+rVV10": 1.46, "optB88-vdW": 1.55, "RPBE": 1.55, "range": "0.09 eV, 6% of their mean size (0.09 eV without RPBE)", "signs": "agree"}, "rates": {"about": "By transition-state theory, at kT/h over the highest in free energy of the top and the two sides, with no tunnelling, diffusion or count of equivalent paths. Where two fragments meet, a constant is per site, and is to be multiplied by both coverages. The adsorbate's atoms vibrate harmonically on a rigid slab, with imaginary modes and those under 50 cm⁻¹ raised to that, which understates the entropy of what is loosely bound.", "°C": [200, 300, 400], "forward": {"rev-vdW-DF2_zero_point_change_to_the_top_eV": -0.07, "rev-vdW-DF2_prefactor_over_the_top_at_300_°C_per_s": "8.3e+12", "log10_rate_constant_per_s": {"rev-vdW-DF2": [-8.5, -4.7, -2.0], "r²SCAN+rVV10": [-11.1, -6.9, -3.9], "optB88-vdW": [-8.0, -4.3, -1.7], "RPBE": [-9.3, -5.4, -2.6], "range": [3.1, 2.6, 2.2], "range_without_RPBE": [3.1, 2.6, 2.2]}}, "backward": {"rev-vdW-DF2_zero_point_change_to_the_top_eV": -0.03, "rev-vdW-DF2_prefactor_over_the_top_at_300_°C_per_s": "3.8e+12", "log10_rate_constant_per_s": {"rev-vdW-DF2": [6.9, 7.9, 8.6], "r²SCAN+rVV10": [3.7, 5.3, 6.4], "optB88-vdW": [7.8, 8.6, 9.2], "RPBE": [6.5, 7.6, 8.3], "range": [4.1, 3.3, 2.8], "range_without_RPBE": [4.1, 3.3, 2.8]}}}, "in_rev-vdW-DF2": {"apart": {"CHCHCHCCH*": "C to 1 Co and 1 Si (×3)", "CH*": "C to 2 Co and 2 Si", "CHCHCHC*": "C to 1 Co and 1 Si (×2)"}, "along_the_path": {"before": {"eV_against_the_top_on_the_structures_mesh": -1.88, "parting_C1–C3_Å": 1.41, "bonded": "C to 1 Co and 1 Si (×3)"}, "top": {"eV_against_the_top_on_the_structures_mesh": 0.0, "parting_C1–C3_Å": 2.02, "bonded": "C to 1 Co and 2 Si; C to 1 Co and 1 Si (×2)"}, "after": {"eV_against_the_top_on_the_structures_mesh": -0.13, "parting_C1–C3_Å": 2.52, "bonded": "C to 1 Co and 2 Si; C to 1 Co and 1 Si (×2)"}}, "at_the_top": {"bonds_to_the_slab_Å": {"C1–Si(s)": [1.91, 1.94], "C1–Co(s)": [2.01], "C3–Si(s)": [1.83], "C3–Co(s)": [1.96], "C8–Si(s)": [1.86], "C8–Co(s)": [2.18]}, "own_bonds_Å": {"C1–H2": 1.1, "C3–C4": 1.4, "C4–H5": 1.09, "C4–C6": 1.4, "C6–H7": 1.1, "C6–C8": 1.42, "C8–H9": 1.1}, "bader_charge_e": -3.04, "bader_charges_e": {"C1": -1.41, "H2": 0.09, "C3": -0.89, "C4": -0.01, "H5": 0.03, "C6": -0.04, "H7": 0.03, "C8": -0.87, "H9": 0.03}, "work_function_eV": {"clean": 5.15, "with_it": 4.57}, "d_band_centre_of_the_bonded_atoms_when_clean_eV": -1.26, "largest_move_of_a_slab_atom_Å": 1.0, "wavenumbers_cm-1": "275i 134 222 283 334 366 452 482 555 574 601 740 768 783 847 868 905 1003 1126 1213 1247 1407 1417 3004 3022 3023 3044", "structure_Å": "C1 0.00 0.00 1.21; H2 0.40 0.04 2.23; C3 1.20 -1.62 1.11; C4 0.84 -2.62 2.03; H5 1.66 -3.11 2.57; C6 -0.44 -3.16 2.17; H7 -0.57 -3.97 2.90; C8 -1.56 -2.72 1.42; H9 -2.54 -3.02 1.81; Co(s) 0.56 -0.79 -0.55; Si(s) 0.48 1.52 0.11; Si(s) -1.53 -1.01 0.68; Si(s) 2.69 -1.73 0.05; Co(s) -1.31 -3.78 -0.47"}}, "notes_on_the_results": {"doubts": ["The top moves an atom of the slab by 1.0 Å, so it doesn't simply lie on the face as that was cut."]}, "run_times": ["a search for a fragment's poses with the learned potential PET-MAD (117 atoms): 1,324 s on 16 vCPUs (Intel Xeon).", "a search for a step's saddles with the learned potential PET-MAD (117 atoms): 1,011 s on 16 vCPUs (AMD EPYC).", "rev-vdW-DF2 search for a saddle and its ends in our DFT code, with the learned potential PET-MAD choosing the steps, 2 runs (117 atoms): 552 to 1,024 s each on 16 vCPUs (AMD EPYC, Intel Xeon).", "rev-vdW-DF2 relaxation of a slab in our DFT code (108 atoms): 32 s on 16 vCPUs (AMD EPYC).", "rev-vdW-DF2 single point on a slab in our DFT code, with a search for lower electronic states, 3 runs (108 to 117 atoms): 19 to 413 s each on 16 vCPUs (AMD EPYC, Intel Xeon).", "r²SCAN+rVV10 single point on a slab in our DFT code, with a search for lower electronic states, 2 runs (108 to 117 atoms): 115 to 237 s each on 16 vCPUs (AMD EPYC).", "optB88-vdW single point on a slab in our DFT code, with a search for lower electronic states, 2 runs (108 to 117 atoms): 45 to 69 s each on 16 vCPUs (AMD EPYC).", "RPBE single point on a slab in our DFT code, with a search for lower electronic states, 2 runs (108 to 117 atoms): 34 to 56 s each on 16 vCPUs (AMD EPYC).", "searches for saddles and their ends with a learned potential, and not DFT (117 atoms): 20 s on one shared H100.", "rev-vdW-DF2 force constants of an adsorbate by finite differences in our DFT code, 2 runs (117 atoms): 357 to 950 s each on 16 vCPUs (AMD EPYC, Intel Xeon)."]}